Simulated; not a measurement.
{"material": "amorphous Hf₆₈Nb₂₁Bi₁₁ oxide", "family": "optical oxide films and glasses", "design": {"base": "Hf", "second": "Nb", "second_percent": 21, "third": "Bi", "third_percent": 11, "fourth": null, "fourth_percent": 0}, "nominal_atomic_percent": {"Bi": 3.61, "Hf": 22.3, "Nb": 6.89, "O": 67.21}, "method": "One cell of this glass, which learned potentials quenched from the melt and DFT then relaxed. One cell's values scatter about the glass's. Springs kept the hot anions from pairing. So fast a quench leaves more disorder than a real glass has, and the composition may really crystallise or unmix. VASP then calculated the cells in r²SCAN+rVV10 at one k-point, without spin. A cell counts as relaxed if no force is over 0.15 eV/Å. A learned potential proposes how the ions follow a strain or a field, and directions in which it slides are pinned. That can leave one cell's modulus a fifth too high. The moduli are Voigt's averages, an upper bound. Neighbours are counted within 1.32 times the cation's usual distance to its three nearest anions, and their means are over the cations. The mean bond length averages each kind of bond's median. The formation energy is from the elements' crystals and molecules, whose runs had their own cutoff and k-meshes, with no correction. The electrons' responses are plain r²SCAN's. The spectrum is of independent electrons on a finer mesh, with the empty bands raised by HSE06's shift. Tauc's line is fitted where α is 30,000 to 200,000 per cm, and no gap is given where it ends well below the cells' lowest transitions. The index is at 633 nm, from ε∞ in a finite field, with that spectrum's dispersion.", "check_against_measurements": {"summary": "Against measurements on dense films and bulk glasses of oxides and oxynitrides, this method's mean error, and its root-mean-square error in a change, were: density 1% low and 5% (45 cases); Young's modulus 18% low and 21% (29 cases); index 1% high and 3% (34 cases); dielectric constant κ 3% low and 37% (76 cases); Tauc gap 13% low and 23% (31 cases, and 1 with no value). Over amorphous materials of all sorts, they were 1% high and 2% for 50 bond lengths, and 1% high and 13% for 53 coordination numbers. No formation energy or thermal conductivity was compared.", "properties": {"density": {"bar": "met", "least_change_taken_as_resolved": "12%"}, "Young's modulus": {"bar": "missed, with an error in a change of 21% (23% among films), against a bar of 11% and 64% for predicting no change", "least_change_taken_as_resolved": "26%"}, "refractive index": {"bar": "missed, with an error in a change of 4.1% among films, against a bar of 3.5% and 19% for predicting no change", "least_change_taken_as_resolved": "7%"}, "dielectric constant κ": {"bar": "missed, with an error in a change of 37% (45% among films), against a bar of 15% and 90% for predicting no change", "least_change_taken_as_resolved": "57%"}, "Tauc gap": {"bar": "missed, with an error in a change of 23%, against a bar of 9% and 39% for predicting no change", "least_change_taken_as_resolved": "26%"}, "mean bond length": {"bar": "missed, with an error in a change of 2.7% among films, against a bar of 2% and 22% for predicting no change", "least_change_taken_as_resolved": "4%"}, "mean coordination number": {"bar": "missed, with an error in a change of 13% (15% among films), against a bar of 10% and 69% for predicting no change", "least_change_taken_as_resolved": "17%"}}}, "atoms_in_the_cell": {"Bi": 3, "Hf": 22, "Nb": 7, "O": 66}, "density_g_per_cm3": 8.042, "youngs_modulus_gpa": 118.572, "mean_coordination": 6.062, "mean_bond_length_angstrom": 2.092, "formation_energy_ev_per_atom": -3.323, "static_dielectric_constant": 20.968, "refractive_index": 2.147, "tauc_gap_ev": 4.252, "bulk_modulus_gpa": 111.92, "shear_modulus_gpa": 44.797, "electronic_dielectric_constant": 4.434, "hse06_gap_between_levels_at_gamma_ev": 4.22, "failures": [], "structure_from_the_learned_potential": {"cubic_cell_side_angstrom": 10.922, "positions_angstrom": {"Bi": [[3.995, 1.006, 6.331], [10.755, 7.57, 10.029], [6.608, 3.566, 8.384]], "Hf": [[8.026, 7.766, 2.837], [7.232, 1.4, 2.182], [4.909, 8.721, 6.591], [4.692, 1.735, 10.796], [1.749, 0.473, 10.765], [10.474, 3.344, 10.204], [2.372, 4.971, 1.388], [6.856, 6.209, 5.646], [10.57, 3.39, 2.555], [2.08, 6.837, 6.803], [10.432, 1.422, 5.331], [3.093, 8.84, 9.177], [0.187, 6.977, 2.519], [1.497, 9.712, 4.812], [9.577, 8.385, 6.431], [7.602, 10.571, 4.975], [6.924, 2.886, 4.924], [10.701, 0.114, 8.117], [4.03, 4.252, 5.991], [3.641, 7.341, 3.781], [5.6, 4.437, 2.407], [9.919, 10.642, 2.204]], "Nb": [[8.305, 5.364, 0.039], [2.811, 3.79, 8.967], [9.904, 5.161, 5.601], [6.466, 7.385, 9.349], [5.12, 9.226, 0.927], [7.509, 0.085, 9.962], [2.84, 1.793, 3.133]], "O": [[7.928, 10.312, 2.984], [5.309, 7.478, 4.996], [5.822, 2.665, 1.224], [1.693, 8.013, 3.456], [9.908, 8.637, 2.544], [3.01, 5.87, 5.144], [8.732, 6.519, 6.605], [5.478, 4.439, 4.46], [2.891, 0.099, 4.021], [10.824, 10.693, 4.01], [8.434, 3.639, 9.841], [0.857, 5.047, 2.85], [1.536, 7.475, 8.723], [4.852, 3.41, 9.561], [9.337, 10.389, 6.183], [1.06, 0.048, 6.344], [9.383, 1.677, 2.649], [8.151, 7.293, 10.175], [2.874, 1.926, 9.837], [3.25, 2.762, 7.283], [6.286, 1.106, 3.925], [6.663, 8.338, 1.496], [3.191, 1.158, 1.351], [6.546, 7.736, 7.488], [3.851, 7.49, 7.815], [3.545, 10.085, 10.753], [5.627, 5.138, 6.893], [1.049, 2.066, 3.402], [1.319, 6.74, 0.905], [9.978, 8.919, 8.283], [0.641, 10.521, 1.187], [10.313, 3.481, 4.7], [2.945, 5.129, 7.587], [8.025, 4.361, 5.79], [8.415, 1.548, 5.273], [6.743, 5.347, 1.048], [8.488, 0.408, 0.632], [2.972, 4.926, 10.464], [9.395, 3.987, 1.078], [8.719, 0.334, 8.677], [8.015, 8.464, 4.909], [4.777, 7.847, 10.339], [7.174, 6.183, 3.645], [6.166, 1.267, 9.437], [5.976, 10.329, 6.055], [10.152, 5.536, 9.961], [4.003, 6.0, 2.329], [9.976, 6.375, 4.241], [1.429, 10.152, 9.19], [0.554, 8.183, 5.948], [0.931, 3.311, 0.886], [7.316, 3.327, 3.001], [5.624, 2.452, 6.408], [6.682, 9.379, 9.777], [4.201, 8.88, 2.44], [3.088, 8.579, 5.584], [5.853, 0.126, 0.931], [0.041, 1.34, 9.877], [6.682, 5.534, 9.418], [3.526, 2.601, 4.732], [4.007, 10.049, 7.916], [10.463, 1.888, 7.194], [3.612, 3.539, 2.288], [9.182, 6.51, 1.55], [0.425, 5.541, 6.645], [0.984, 3.752, 8.922]]}}, "structure_relaxed_by_dft": {"cubic_cell_side_angstrom": 10.893, "positions_angstrom": {"Bi": [[3.947, 0.971, 6.33], [10.734, 7.572, 10.035], [6.589, 3.546, 8.33]], "Hf": [[7.999, 7.72, 2.814], [7.244, 1.421, 2.168], [4.913, 8.689, 6.569], [4.691, 1.787, 10.791], [1.752, 0.469, 10.74], [10.457, 3.323, 10.178], [2.382, 4.952, 1.393], [6.82, 6.16, 5.599], [10.541, 3.384, 2.559], [2.074, 6.83, 6.786], [10.389, 1.408, 5.311], [3.101, 8.811, 9.161], [0.182, 6.949, 2.533], [1.482, 9.678, 4.805], [9.524, 8.337, 6.427], [7.567, 10.517, 4.943], [6.881, 2.851, 4.918], [10.68, 0.105, 8.103], [3.998, 4.243, 5.978], [3.622, 7.333, 3.772], [5.64, 4.479, 2.418], [9.89, 10.6, 2.194]], "Nb": [[8.299, 5.345, 0.01], [2.793, 3.791, 8.943], [9.868, 5.122, 5.615], [6.445, 7.361, 9.317], [5.11, 9.222, 0.924], [7.469, 0.102, 9.94], [2.855, 1.782, 3.13]], "O": [[7.906, 10.287, 2.961], [5.29, 7.449, 4.972], [5.869, 2.705, 1.213], [1.681, 8.007, 3.452], [9.874, 8.608, 2.574], [2.99, 5.862, 5.125], [8.688, 6.465, 6.6], [5.485, 4.436, 4.489], [2.888, 0.097, 4.038], [10.802, 10.67, 3.993], [8.433, 3.629, 9.795], [0.871, 5.031, 2.854], [1.543, 7.461, 8.706], [4.833, 3.436, 9.537], [9.3, 10.328, 6.141], [1.051, 0.05, 6.341], [9.375, 1.667, 2.661], [8.152, 7.274, 10.124], [2.863, 1.945, 9.835], [3.198, 2.761, 7.261], [6.259, 1.107, 3.893], [6.661, 8.326, 1.473], [3.192, 1.149, 1.348], [6.556, 7.729, 7.455], [3.87, 7.472, 7.804], [3.542, 10.064, 10.733], [5.604, 5.131, 6.896], [1.062, 2.061, 3.378], [1.312, 6.731, 0.914], [9.96, 8.886, 8.266], [0.636, 10.45, 1.165], [10.286, 3.453, 4.695], [2.943, 5.138, 7.568], [7.995, 4.321, 5.774], [8.372, 1.517, 5.254], [6.733, 5.367, 1.015], [8.494, 0.431, 0.619], [2.951, 4.946, 10.431], [9.344, 3.971, 1.086], [8.68, 0.302, 8.647], [7.957, 8.393, 4.883], [4.762, 7.834, 10.331], [7.091, 6.121, 3.567], [6.125, 1.281, 9.396], [5.929, 10.323, 6.015], [10.15, 5.522, 9.943], [4.003, 5.994, 2.334], [9.898, 6.317, 4.224], [1.44, 10.123, 9.16], [0.531, 8.157, 5.932], [0.926, 3.297, 0.891], [7.329, 3.33, 3.02], [5.581, 2.44, 6.42], [6.674, 9.346, 9.769], [4.215, 8.881, 2.458], [3.074, 8.552, 5.58], [5.862, 0.154, 0.909], [0.046, 1.324, 9.851], [6.671, 5.519, 9.382], [3.528, 2.614, 4.706], [4.013, 10.029, 7.897], [10.398, 1.877, 7.18], [3.644, 3.525, 2.245], [9.175, 6.504, 1.536], [0.421, 5.54, 6.641], [0.964, 3.738, 8.87]]}}, "run_times": ["melt and quench on the learned potential PET-MAD-S 1.6 (with VASP's single points, to correct its pressure), 6 runs (97 to 103 atoms): 9,303 to 10,009 s each on 4 vCPUs (AMD EPYC).", "r²SCAN+rVV10 relaxation in VASP, 6 runs (97 to 103 atoms): 473 to 1,132 s each on 16 vCPUs (AMD EPYC, Intel Xeon).", "r²SCAN response to a field in VASP, 4 runs (97 to 103 atoms): 2,060 to 2,469 s each on 16 vCPUs (AMD EPYC, Intel Xeon).", "r²SCAN response to a field in VASP (again, by damped steps, as the Born charges had missed their sum rule), 3 runs (97 to 103 atoms): 3,514 to 6,126 s each on 16 vCPUs (AMD EPYC).", "r²SCAN+rVV10 force constants in VASP, 4 runs (97 to 103 atoms): 522 to 1,095 s each on 16 vCPUs (AMD EPYC, Intel Xeon).", "r²SCAN+rVV10 elastic constants in VASP, 6 runs (97 to 103 atoms): 958 to 2,336 s each on 16 vCPUs (AMD EPYC, Intel Xeon).", "HSE06 levels in VASP, 4 runs (97 to 103 atoms): 297 to 421 s each on 16 vCPUs (AMD EPYC).", "r²SCAN optical spectrum in VASP, 4 runs (97 to 103 atoms): 865 to 1,770 s each on 16 vCPUs (AMD EPYC, Intel Xeon)."]}